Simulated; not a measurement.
{"formula": "Ti3GeO8", "space_group": "C222", "property": "large polarons", "method": {"name": "r²SCAN, by Fröhlich's model and Feynman's solution of it, from the band masses, the Born charges and the vibrations at Γ", "program": "dft", "known_error": "In our tests on six simple semiconductors and halides, the electrons' coupling lay within 20% of the value that follows from measurements in five (listed by Devreese, arXiv:cond-mat/0004497) and was half of it in CuCl (whose measured phonon we took from memory), and holes, edges of d or f bands and compounds of Pb, Bi or Po weren't tested."}, "notes": ["Masses are in electron masses, at the polar phonons' energy from each band edge, and α is the Fröhlich coupling. The model leaves out short-range forces, which can trap a carrier whatever its α.", "Here k is in the reciprocal vectors of the cell that is given.", "The remaining notes are on the crystal's structure and ground state.", "The gap in r²SCAN is typically 20 to 30% too narrow, by our tests."], "structure": {"cell": {"a": 5.296, "b": 9.565, "c": 5.297}, "sites": [["Ti", "2a", 0, 0, 0], ["Ti", "4k", 0.25, 0.25, 0.7498], ["Ge", "2c", 0.5, 0, 0.5], ["O", "4g", 0, 0.2047, 0], ["O", "4h", 0, 0.301, 0.5], ["O", "8l", 0.2472, 0.4593, 0.7456]], "relaxed_in": "r²SCAN", "starting_structure": "a calculated one from the Alexandria database"}, "values": {"electron_frohlich_coupling": 2.04, "electron_polaron_binding_meV": 193, "electron_polaron_mass_m_e": 1.8, "hole_frohlich_coupling": null, "hole_polaron_binding_meV": null, "hole_polaron_mass_m_e": null, "mean_longitudinal_polar_phonon_meV": 93}, "ground_state": {"method": "r²SCAN", "program": "dft", "energy_above_hull_meV_per_atom": 30, "magnetic_order": "none"}, "notes_on_the_results": {"notes": ["ε∞ is 5.42 and ε₀ is 27.7, and 1/ε∞ − 1/ε₀, as a mean over directions, is 0.148. The longitudinal polar modes that screen most lie at about 98 meV.", "Electrons, at Γ: the conductivity mass is 1.1, and α uses ⟨√m⟩² = 1.3. Summed over the polar modes, α is 2.04, and with a mean phonon of 92 meV the length √(ħ/2mω) is 5.7 Å. That is only a few atomic spacings, so the model's values are rough, and the carrier may well trap itself and hop. The polaron is bound by 193 meV, and its mass is 1.8. With the band's anisotropy, the coupling adds to the polaron's mass, to first order, as α = 2.68 would in a round band. By direction and band, the masses run from about 0.67 to 15 or more, so one mass stands for them only roughly.", "Holes, at a point near k = (0.13, 1, 0): the conductivity mass is 3.8, and α uses ⟨√m⟩² = 3.0. Summed over the polar modes, α is 3.14, and with a mean phonon of 93 meV the length √(ħ/2mω) is 3.7 Å. The polaron is bound by 305 meV, and its mass is 7.8. So heavy a carrier, with so short a length, may really be a small polaron, which this model doesn't describe. None of these numbers for the holes counts as a value, since in r²SCAN another valley at a point near k = (0, 0, 0.11), or a flat stretch of the band, lies within 0.05 eV of their edge, and the model leaves that out.", "Each band within 0.12 eV of an edge is calculated out to 0.4 Å⁻¹ from it, and interpolated smoothly between the calculated directions. The conductivity mass is from the carriers' mean squared speed in those bands, by Boltzmann's weights. Their kT is set to two fifths of the phonons' energy, so that a parabolic band's current would be carried at that energy.", "For the coupling and the range of masses, a band is taken as a parabola in each direction, which understates α and the polaron's mass where it flattens further out. Where it doesn't reach the phonons' energy, the parabola is fitted where it comes nearest to that, and is rough. In the coupling, a split-off band counts by its Boltzmann factor at 300 K, or is left out if it's over 0.04 eV away and flat in some direction. A polaron's mass is the conductivity mass times the factor that Feynman's whole solution gives for the ellipsoid that best fits its band."]}, "run_times": {"this_property": ["r²SCAN DFPT Γ-point phonons, permittivity and Born charges with their ground state (12 atoms, 5×5×5 k-mesh, further k-points of its own for the field's response): 3.0 min on 4 vCPUs (Intel Xeon Platinum 8488C).", "r²SCAN single point with band energies, 5 runs (12 atoms, 72 k-points): from 7 s (bands at 1 k-point) to 19 s (bands at 99 k-points) on 4 vCPUs (AMD EPYC), summing to 58 s.", "Together these used 16 vCPU-minutes."]}}